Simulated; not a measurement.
{"material": "amorphous SiO₂/largely crystalline HfO₂ with an oxide layer of 75% Ba and 25% Y", "family": "dipole layers between amorphous silica and largely crystalline hafnia", "design": {"dopant": "Ba", "codopant": "Y", "share": 25}, "added_cations_1e14_per_cm2": {"Ba": 5.44, "Y": 1.81}, "method": "Learned potentials made this structure. NEP89 quenched the two films, and PET-MAD relaxed them, and then, with every mass set to 25 u, melted the middle of the stack at 5000 K, held it at 3200 K for 4.5 ps, cooled it to 1400 K in 9 ps and then to 100 K, and relaxed it. r²SCAN at 500 eV (PAW, Γ point, dipole correction) then relaxed it for up to 12 steps, towards 0.12 eV/Å. Atoms tagged 0 stayed where the potentials put them, and those tagged 2 moved as one body. The undoped stacks' and crystalline oxides' values were calculated beforehand in the DFT code, with the same PAW files. A threshold shift is the vacuum step of a blank, which is the same stack with a layer of HfO₂, less this stack's.", "check_against_measurements": "This method missed its check: for six elements, differences between mean shifts were 0.32 V off, where 0.25 was allowed and predicting no change gives 0.44. That supports a large change's direction, and not its size. The other quantities are unchecked. No measured shift was compared for Ba. Measured with Y alone, in other stacks: −0.14 V for 0.1 nm of its oxide, and −0.22 V for 0.7 nm (Zheng et al., IEEE Transactions on Electron Devices, 2022).", "limits": "There is no silicon channel, gate metal or fixed charge, and the layer was put at the interface by hand. The potentials have no explicit long-range electrostatics. PET-MAD's energies favour large dipoles more than r²SCAN's do, so it probably exaggerates differences between layers. The slab's free faces can set its gap. The melt's height is fixed by an assumed volume for each oxide, which the added thickness mostly repeats.", "note": "This is one small glass. Its step scatters from glass to glass by 0.6 to 1.2 V, depending on the layer, so only the mean of many is a prediction. A state's shares are as the DFT code divides it among the atoms, and another division would give other shares.", "zero_of_the_shifts": "The blank only adds HfO₂ to HfO₂, which should shift nothing, yet its vacuum step lies 0.26 ± 0.05 V from that of the stack with no layer, for an unknown cause. So the zero of these shifts is unsure by about that much, and those from the blank were mostly more negative than the measured ones.", "threshold_shift_of_all_cells_V": {"mean": -1.22, "standard_error": 0.086, "cells": 128, "mean_from_the_stack_with_no_layer": -0.955}, "r2SCAN": {"vacuum_step_hafnia_less_silica_eV": 0.701, "slab_gap_eV": 3.252, "highest_filled_state_shares": {"Si": 0.0, "O": 0.95, "Hf": 0.05, "Ba": 0.0, "Y": 0.0}, "lowest_empty_state_shares": {"Si": 0.3, "O": 0.66, "Hf": 0.0, "Ba": 0.04, "Y": 0.0}, "threshold_shift_V": -2.676, "largest_force_left_eV_per_angstrom": 0.074, "dopants": {"Ba": {"effective_coordination_number": 5.5, "oxygen_bond_angstrom": 2.685, "share_of_its_oxygens_on_Si": 0.64, "share_of_its_oxygens_on_Hf": 0.48}, "Y": {"effective_coordination_number": 5.39, "oxygen_bond_angstrom": 2.247, "share_of_its_oxygens_on_Si": 0.17, "share_of_its_oxygens_on_Hf": 0.83}}, "Si_O_Si_bridges": 43, "oxygens_on_one_Si": 10, "O_O_bonds": 0}, "structure_from_the_learned_potentials": {"cell_angstrom": [10.5, 10.5, 30.0], "elements": "Si Si O O O Si O Si Si O O Si O O Si O O O O O O Si O O Si Si Si Si O O O Si O O O O Si O Si O O O O O Si O O O Si O O Si O Si O O Si O O O Si O Si O O O O O Si O Si O O O O Hf O Hf O Hf O O Hf O Hf Hf O O Hf O O O Hf O Hf O Hf O O O Hf O Hf O Hf Hf O Hf O O O O O O O O O O O O Hf O O O O Hf Hf O O Hf O O O Hf Hf Hf O Hf O O Hf O O O Ba Ba O Ba Ba Y O O O O Ba Y O O O Ba O", "tags": "01101100010001111011011010111101100111011111110010010011101000001100010021211111222212222112121221111122111221211121212122121212122221222111221111111111111111111", "positions_angstrom": [[5.265, 9.789, 6.441], [7.466, 5.852, 9.463], [0.977, 5.051, 14.282], [4.364, 3.748, 6.846], [8.54, 5.317, 10.628], [1.617, 4.532, 12.913], [2.082, 4.79, 7.496], [4.171, 7.804, 8.454], [0.012, 1.104, 7.168], [0.9, 8.783, 14.199], [4.382, 6.175, 8.174], [0.307, 8.926, 6.176], [2.952, 1.602, 7.651], [9.294, 2.771, 10.769], [8.624, 9.346, 11.24], [0.505, 1.83, 14.901], [8.149, 0.36, 10.834], [5.263, 8.869, 7.818], [3.212, 1.804, 15.444], [9.743, 9.543, 12.366], [6.665, 4.502, 8.967], [2.301, 9.346, 13.67], [1.796, 2.913, 9.423], [0.81, 10.486, 6.28], [9.782, 8.828, 13.87], [8.231, 9.89, 6.413], [3.398, 8.267, 16.358], [5.926, 7.916, 11.293], [2.9, 5.375, 12.331], [2.596, 8.934, 12.112], [0.596, 0.721, 8.666], [8.101, 1.882, 11.448], [2.246, 3.013, 13.186], [3.448, 6.298, 5.805], [4.139, 8.991, 5.515], [7.302, 8.554, 11.887], [3.434, 9.403, 10.818], [6.686, 2.564, 10.912], [2.056, 1.378, 8.984], [5.214, 6.746, 12.203], [9.173, 8.42, 10.007], [9.056, 7.422, 13.676], [6.421, 7.034, 9.986], [5.123, 4.317, 13.382], [9.843, 4.278, 10.517], [5.046, 9.372, 11.29], [1.498, 8.148, 5.385], [10.365, 4.466, 8.973], [1.966, 1.836, 14.315], [6.758, 9.815, 5.755], [2.825, 8.132, 7.596], [5.83, 3.462, 9.877], [8.307, 6.558, 8.266], [2.994, 7.885, 5.988], [3.608, 8.046, 9.93], [2.877, 0.279, 10.043], [4.525, 5.187, 12.194], [8.932, 0.849, 6.805], [7.936, 2.008, 13.029], [9.318, 9.075, 5.487], [3.603, 5.219, 7.066], [0.397, 2.699, 7.058], [4.455, 2.186, 7.452], [5.073, 0.924, 6.616], [4.792, 4.347, 10.772], [0.405, 4.578, 11.731], [5.297, 2.321, 8.852], [10.45, 8.149, 7.595], [1.056, 3.74, 8.166], [3.434, 8.849, 14.752], [9.045, 8.014, 8.424], [8.076, 9.159, 7.846], [2.13, 5.734, 24.555], [3.916, 4.849, 18.956], [9.126, 5.734, 24.552], [8.0, 5.659, 17.192], [6.772, 5.666, 15.727], [2.105, 3.629, 19.105], [2.712, 6.813, 16.373], [5.689, 8.542, 18.842], [9.119, 2.924, 24.611], [2.124, 0.483, 24.561], [0.377, 1.775, 24.189], [0.381, 0.522, 22.605], [7.296, 0.508, 20.482], [9.132, 9.613, 23.092], [9.13, 0.485, 24.563], [0.376, 3.248, 22.803], [3.878, 7.024, 24.187], [2.044, 7.17, 20.727], [5.643, 4.71, 21.01], [5.627, 8.173, 24.614], [7.352, 5.976, 20.527], [5.623, 0.483, 24.548], [9.136, 8.687, 19.3], [7.385, 0.516, 22.605], [2.128, 4.361, 23.084], [9.166, 4.547, 20.909], [2.1, 4.64, 20.919], [0.467, 2.385, 19.279], [4.654, 0.963, 16.715], [5.748, 7.155, 20.398], [9.123, 4.359, 23.085], [7.364, 5.77, 22.605], [0.347, 6.071, 20.513], [4.041, 0.563, 20.434], [7.886, 2.046, 19.375], [5.621, 4.363, 23.088], [2.13, 2.926, 24.612], [9.038, 3.81, 17.141], [2.128, 8.176, 24.613], [7.515, 7.285, 18.454], [4.774, 10.444, 18.515], [8.901, 9.811, 20.951], [7.382, 8.494, 22.802], [0.178, 9.827, 18.806], [5.623, 5.731, 24.566], [7.377, 4.696, 18.964], [3.866, 0.514, 22.6], [9.49, 6.44, 16.268], [5.628, 9.605, 23.084], [5.62, 2.924, 24.612], [2.395, 9.897, 20.724], [3.879, 8.49, 22.794], [0.31, 7.398, 18.877], [3.873, 1.774, 24.181], [9.301, 3.429, 19.144], [3.875, 3.238, 22.786], [3.389, 2.067, 19.251], [7.377, 7.023, 24.189], [0.381, 8.494, 22.792], [0.382, 5.771, 22.6], [7.37, 3.244, 22.793], [1.886, 8.652, 19.225], [0.38, 7.027, 24.183], [2.129, 9.612, 23.086], [3.882, 5.767, 22.603], [3.88, 6.162, 20.471], [7.423, 9.791, 18.804], [0.375, 4.928, 18.851], [7.373, 1.777, 24.183], [9.133, 8.174, 24.615], [9.049, 7.139, 20.688], [5.621, 9.703, 20.834], [6.749, 8.328, 14.849], [5.131, 1.714, 13.091], [5.646, 1.759, 20.784], [4.321, 4.694, 15.946], [1.042, 1.009, 17.255], [5.622, 3.292, 19.302], [5.881, 0.435, 15.327], [2.06, 3.802, 17.133], [4.991, 8.27, 16.803], [5.524, 2.606, 17.145], [8.793, 5.091, 13.834], [0.894, 5.574, 16.588], [2.551, 9.352, 17.245], [2.392, 0.467, 13.493], [8.989, 9.71, 14.956], [8.354, 1.553, 15.54], [3.779, 7.789, 19.095]]}, "structure_after_r2SCAN": {"cell_angstrom": [10.5, 10.5, 30.0], "elements": "Si Si O O O Si O Si Si O O Si O O Si O O O O O O Si O O Si Si Si Si O O O Si O O O O Si O Si O O O O O Si O O O Si O O Si O Si O O Si O O O Si O Si O O O O O Si O Si O O O O Hf O Hf O Hf O O Hf O Hf Hf O O Hf O O O Hf O Hf O Hf O O O Hf O Hf O Hf Hf O Hf O O O O O O O O O O O O Hf O O O O Hf Hf O O Hf O O O Hf Hf Hf O Hf O O Hf O O O Ba Ba O Ba Ba Y O O O O Ba Y O O O Ba O", "tags": "01101100010001111011011010111101100111011111110010010011101000001100010021211111222212222112121221111122111221211121212122121212122221222111221111111111111111111", "positions_angstrom": [[5.265, 9.789, 6.441], [7.451, 5.861, 9.453], [1.04, 5.254, 14.163], [4.364, 3.748, 6.846], [8.527, 5.362, 10.616], [1.655, 4.7, 12.807], [2.082, 4.79, 7.496], [4.171, 7.804, 8.454], [0.012, 1.104, 7.168], [0.923, 9.01, 14.168], [4.382, 6.175, 8.174], [0.307, 8.926, 6.176], [2.952, 1.602, 7.651], [9.299, 2.835, 10.828], [8.658, 9.435, 11.184], [0.452, 2.015, 14.631], [8.166, 0.426, 10.706], [5.263, 8.869, 7.818], [3.154, 1.934, 15.26], [9.755, 9.739, 12.308], [6.665, 4.502, 8.967], [2.308, 9.52, 13.553], [1.8, 2.915, 9.411], [0.81, 10.486, 6.28], [9.812, 9.029, 13.822], [8.231, 9.89, 6.413], [3.474, 8.489, 16.167], [5.958, 7.977, 11.237], [2.924, 5.543, 12.2], [2.568, 8.99, 12.033], [0.596, 0.721, 8.666], [8.093, 1.9, 11.428], [2.273, 3.179, 13.011], [3.448, 6.298, 5.805], [4.139, 8.991, 5.515], [7.324, 8.644, 11.805], [3.441, 9.425, 10.77], [6.692, 2.608, 10.893], [2.056, 1.378, 8.984], [5.259, 6.807, 12.141], [9.213, 8.458, 9.988], [9.121, 7.617, 13.553], [6.423, 7.076, 9.928], [5.11, 4.398, 13.308], [9.835, 4.329, 10.513], [5.053, 9.407, 11.204], [1.498, 8.148, 5.385], [10.365, 4.466, 8.973], [1.936, 1.996, 14.112], [6.758, 9.815, 5.755], [2.825, 8.132, 7.596], [5.818, 3.476, 9.868], [8.307, 6.558, 8.266], [2.994, 7.885, 5.988], [3.588, 8.048, 9.911], [2.896, 0.301, 10.0], [4.533, 5.271, 12.121], [8.932, 0.849, 6.805], [7.869, 1.94, 12.998], [9.318, 9.075, 5.487], [3.603, 5.219, 7.066], [0.397, 2.699, 7.058], [4.455, 2.186, 7.452], [5.073, 0.924, 6.616], [4.774, 4.387, 10.717], [0.426, 4.716, 11.652], [5.297, 2.321, 8.852], [10.45, 8.149, 7.595], [1.056, 3.74, 8.166], [3.501, 9.043, 14.563], [9.045, 8.014, 8.424], [8.076, 9.159, 7.846], [2.204, 5.899, 24.297], [3.986, 4.996, 18.696], [9.2, 5.899, 24.294], [8.022, 5.82, 16.968], [6.814, 5.829, 15.494], [2.166, 3.768, 18.842], [2.726, 7.072, 16.208], [5.768, 8.692, 18.624], [9.193, 3.089, 24.353], [2.199, 0.648, 24.303], [0.451, 1.94, 23.931], [0.455, 0.687, 22.348], [7.372, 0.666, 20.23], [9.207, 9.778, 22.834], [9.205, 0.65, 24.305], [0.45, 3.413, 22.545], [3.952, 7.188, 23.93], [2.113, 7.341, 20.487], [5.706, 4.879, 20.749], [5.702, 8.338, 24.357], [7.419, 6.138, 20.297], [5.698, 0.648, 24.29], [9.206, 8.84, 19.035], [7.46, 0.681, 22.347], [2.203, 4.526, 22.826], [9.227, 4.704, 20.656], [2.181, 4.795, 20.648], [0.524, 2.532, 19.008], [4.582, 1.145, 16.592], [5.821, 7.321, 20.171], [9.197, 4.524, 22.828], [7.438, 5.935, 22.347], [0.426, 6.232, 20.27], [4.121, 0.734, 20.195], [7.966, 2.189, 19.089], [5.695, 4.528, 22.83], [2.204, 3.091, 24.354], [9.072, 3.978, 16.889], [2.202, 8.341, 24.356], [7.551, 7.451, 18.193], [4.886, 10.596, 18.314], [8.976, 9.969, 20.676], [7.456, 8.659, 22.545], [0.254, 9.95, 18.538], [5.697, 5.896, 24.308], [7.442, 4.855, 18.73], [3.94, 0.679, 22.342], [9.503, 6.629, 16.063], [5.703, 9.77, 22.826], [5.695, 3.089, 24.354], [2.474, 10.07, 20.46], [3.953, 8.655, 22.537], [0.419, 7.526, 18.594], [3.947, 1.939, 23.923], [9.366, 3.596, 18.905], [3.949, 3.403, 22.529], [3.456, 2.187, 18.914], [7.451, 7.188, 23.932], [0.455, 8.659, 22.535], [0.456, 5.936, 22.342], [7.445, 3.409, 22.535], [1.977, 8.811, 18.993], [0.455, 7.192, 23.925], [2.204, 9.777, 22.828], [3.956, 5.932, 22.346], [3.95, 6.31, 20.226], [7.508, 9.954, 18.537], [0.43, 5.065, 18.624], [7.448, 1.942, 23.926], [9.207, 8.339, 24.357], [9.125, 7.293, 20.406], [5.701, 9.871, 20.586], [6.802, 8.487, 14.725], [5.084, 1.813, 13.045], [5.72, 1.93, 20.524], [4.332, 4.921, 15.827], [0.955, 1.144, 16.97], [5.697, 3.459, 19.052], [5.798, 0.55, 15.224], [2.092, 4.013, 16.887], [5.056, 8.397, 16.602], [5.564, 2.77, 16.897], [8.885, 5.265, 13.739], [0.925, 5.841, 16.476], [2.703, 9.646, 17.033], [2.375, 0.626, 13.277], [9.013, 9.875, 14.932], [8.189, 1.71, 15.555], [3.852, 7.926, 18.851]]}, "run_times": ["melt and quench of 2 cells with the learned potential PET-MAD, 64 runs (161 atoms): 1,936 to 6,638 s each on 4 vCPUs (AMD EPYC, Intel Xeon).", "r²SCAN relaxation, 128 runs (161 atoms): 107 to 960 s each on 16 vCPUs (AMD EPYC, Intel Xeon).", "HSE06 single point, 4 runs (161 atoms): 423 to 945 s each on 16 vCPUs (AMD EPYC, Intel Xeon)."]}